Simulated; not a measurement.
{"formula": "BaSrAuAs", "space_group": "F-43m", "property": "Raman spectrum", "method": {"name": "harmonic modes at Γ, from force constants by displacements in r²SCAN+rVV10, and Born charges and Raman tensors by perturbation theory in r²SCAN, with Placzek's formula for a powder's areas at 532 nm and 300 K, off resonance", "program": "The DFT code, with our own scripts for the modes, their symmetries and their areas", "known_error": "In our tests on 40 insulators, half of 110 measured Raman lines were met within 1.4%, and nine in ten within 7%; the line of largest area was the one that is measured strongest in 8 of 10 crystals (whose spectra we took from memory), and no efficiency was set against a measured one."}, "notes": ["Strongest means of largest area. Widths aren't calculated, and a narrow line may stand taller.", "Only a few kinds of bond are examined in naming a mode's motion, so it may also stretch others.", "Stability away from Γ wasn't calculated.", "The values leave out spin–orbit coupling."], "caution": "Some of these results are doubtful; see the notes after them.", "values": {"lines_allowed_by_symmetry": 3, "strongest_line_cm-1": 115, "strongest_line_percent_of_area": 64, "strongest_line_efficiency_1e-9_per_cm_per_sr": 3800, "total_efficiency_1e-9_per_cm_per_sr": 6000, "lines": [{"frequency_cm-1": 63, "symmetry": "T2", "area_percent_of_strongest": 14, "kinetic_energy_and_motion": "Au 60%, Ba 15%"}, {"frequency_cm-1": 109, "symmetry": "T2", "area_percent_of_strongest": 42, "kinetic_energy_and_motion": "Sr 69%, Ba 29%; stretches Sr–As"}, {"frequency_cm-1": 115, "symmetry": "T2", "area_percent_of_strongest": 100, "kinetic_energy_and_motion": "As 68%, Ba 28%; stretches Ba–As"}], "optical_modes_by_where_symmetry_allows_them": {"Raman and infrared": "3T2"}, "mean_electronic_permittivity": 16.52}, "structure": {"cell": {"a": 7.752}, "sites": [["Ba", "4a", 0, 0, 0], ["Sr", "4b", 0.5, 0.5, 0.5], ["Au", "4c", 0.25, 0.25, 0.25], ["As", "4d", 0.75, 0.75, 0.75]], "relaxed_in": "r²SCAN+rVV10", "starting_structure": "a calculated one from the Alexandria database"}, "ground_state": {"method": "r²SCAN+rVV10", "program": "dft", "energy_above_hull_meV_per_atom": 44, "magnetic_order": "none"}, "notes_on_the_results": {"notes": ["With a least direct gap of only 1.11 eV in r²SCAN+rVV10, the Raman strengths are rough, and in our test a gap of 1.2 eV gave ZnO the wrong strongest line. They grow fast as a gap narrows, so any error in the gap shows in them, and a laser of 2.33 eV that is near the real gap, or above it, gives other strengths, by resonance.", "Polar modes are given at their transverse frequencies, with only the Raman area that is scattered within about 15 cm⁻¹ of those. Their longitudinal and oblique waves scatter at other frequencies, up to 156 cm⁻¹, and are left out of the lines, the total and the shares.", "The remaining notes are on the crystal's structure and ground state.", "At its size, the gap in r²SCAN+rVV10 is typically 20 to 40% too narrow, by our tests, and can be under half the real one."]}, "run_times": {"this_property": ["r²SCAN+rVV10 finite-difference Γ-point phonons with their ground state (4 atoms, 6×6×6 k-mesh): 29 s on 4 vCPUs (Intel Xeon).", "r²SCAN DFPT permittivity and Born charges with their ground state (4 atoms, 6×6×6 k-mesh, 10×10×10 k-mesh for the density and further k-points of its own for the field's response): 84 s on 4 vCPUs (AMD EPYC).", "r²SCAN DFPT Raman tensors and χ⁽²⁾ with their ground state (4 atoms, 5×5×5 k-mesh, 10×10×10 k-mesh for the density and further k-points of its own for the field's response): 10 min on 16 vCPUs (Intel Xeon).", "Together these used 2.9 vCPU-hours."]}}